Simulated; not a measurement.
{"formula": "Mn3In2Sb3O14", "space_group": "C2/m", "property": "band gap and magnetic moments under pressure", "method": {"name": "r²SCAN+U (U = 1.7 eV on Mn), from cells of slightly less and more volume with the shape and atoms relaxed, at 0 K", "program": "dft", "known_error": "In our tests of r²SCAN on nine mostly stiff crystals without moments, the gap's dE/d ln V was on average 1.0 eV from the measured one and its dE/dP 7 meV per GPa, though a soft crystal's error per GPa can be many times that, and those tests say nothing of a magnet's slopes."}, "notes": ["The slopes leave out spin–orbit coupling, which can change them.", "The remaining notes are on the crystal's structure and ground state.", "In our tests on oxides of divalent Mn or Ni, the gap in r²SCAN with a U was mostly too narrow, by up to 1.8 eV.", "r²SCAN+U can choose the wrong magnetic order, or give one to a crystal that really has none."], "caution": "The crystal's structure or ground state is in some doubt; see the notes after the results.", "values": {"gap_slope_with_pressure_meV_per_GPa": 7.2, "gap_slope_with_log_volume_eV": -1.25, "least_direct_gap_slope_with_log_volume_eV": -1.25, "log_moment_slope_with_log_volume": 0.11, "hydrostatic_bulk_modulus_GPa": 174}, "structure": {"cell": {"a": 12.165, "b": 7.097, "c": 7.252, "beta": 124.18}, "sites": [["Mn", "2a", 0, 0, 0], ["Mn", "2b", 0, 0.5, 0], ["Mn", "2c", 0, 0, 0.5], ["In", "4f", 0.25, 0.25, 0.5], ["Sb", "2d", 0, 0.5, 0.5], ["Sb", "4e", 0.25, 0.25, 0], ["O", "4i", 0.1271, 0, 0.3815], ["O", "4i", 0.1701, 0, 0.9372], ["O", "4i", 0.4034, 0, 0.6392], ["O", "8j", 0.119, 0.289, 0.6782], ["O", "8j", 0.1285, 0.3009, 0.0901]], "relaxed_in": "r²SCAN+U (U = 1.7 eV on Mn)", "starting_structure": "a calculated one from the Materials Project"}, "ground_state": {"method": "r²SCAN+U", "program": "dft", "energy_above_hull_meV_per_atom": 40, "band_gap_eV": 1.03, "band_gap_with_spin_orbit_eV": 1.04, "magnetic_order": "ferrimagnetic", "kind_of_order_is_decided_in_this_method": false}, "notes_on_the_results": {"notes": ["With 2% less and more volume (steps of 0.02 in ln V), and the shape and atoms relaxed, in the same magnetic order, the pressure changes by +3.65 and −3.31 GPa, which is a bulk modulus of 174 GPa. Each 1% of volume changes a by 0.33%, b by 0.25% and c by 0.45%, and the angles too.", "The r²SCAN+U gap changes by +26 meV when squeezed and by −24 meV when stretched, so dE/d ln V is −1.25 eV and dE/dP is 7.2 meV per GPa.", "The gap stays direct, so the least direct gap has nearly the same slope.", "The integral of the spin density's size, which is 0.64 μB per atom, changes by −0.21% when squeezed and by +0.22% when stretched, so d ln m/d ln V is 0.11. The net moment doesn't change.", "The remaining notes are on the crystal's structure and ground state.", "The magnetic order is undecided, since the lowest states are too close to rank with confidence."]}, "run_times": {"this_property": ["r²SCAN+U relaxation in a fixed cell, 7 runs (22 atoms, 144 k-points, spin-polarised): from 31 s (2 steps) to 59 s (5 steps) on 16 vCPUs (AMD EPYC), summing to 5.7 min.", "r²SCAN+U single point with band energies, 3 runs (22 atoms, 144 k-points, spin-polarised): from 23 s (bands at 25 k-points) to 29 s (bands at 51 k-points) on 16 vCPUs (AMD EPYC), summing to 76 s.", "Together these used 1.9 vCPU-hours."]}}